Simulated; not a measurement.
{"formula": "ScAm2TaO7", "space_group": "Imma", "property": "refractive index and optical absorption", "method": {"name": "r²SCAN by independent particles, moved to HSE06's gap, without excitons, local fields, phonons or spin–orbit coupling", "program": "dft", "known_error": "We have no test on magnets, and in our tests on 54 other crystals with direct gaps over 1.2 eV, it missed the refractive index measured below the gap by 3% on average."}, "notes": ["Spin–orbit coupling, which is left out, splits a partly filled f shell, and may change the gap and this spectrum markedly.", "The onsets share the error of HSE06's gap. We have no test on such magnets, and in our tests on four magnetic dioxides of actinides HSE06 missed the measured gap by 0.3 eV on average.", "The remaining notes are on the crystal's structure and ground state.", "Nearly all the compounds of Am from which the hull is built are copies of like elements' compounds, so a missing competing phase is likelier than usual.", "A partly filled 5f shell has several states in r²SCAN, and a calculation can end in one that is up to 0.1 eV per atom above the lowest, with another gap and another ranking of the magnetic orders. In our tests against measurement, r²SCAN bound trivalent americium too weakly, by about 0.8 eV for each Am atom, and tetravalent by 0.4. So it can make americium divalent where it really isn't.", "The ground state's moments on americium are the spins alone, without the orbital moments that spin–orbit coupling brings. In trivalent americium, the usual kind, the orbital moment cancels the spin, so americium may really have no moment.", "r²SCAN puts the filled 5f levels of americium too high and the empty ones too low, so the real gap may be much wider than r²SCAN's, as it was by 1.5 to 2 eV in our tests of three dioxides.", "The ground state's two gaps alone don't show whether spin–orbit coupling has inverted the bands.", "r²SCAN can choose the wrong magnetic order, or give one to a crystal that really has none."], "caution": "Some of these results are doubtful; see the notes after them.", "structure": {"cell": {"a": 7.368, "b": 7.509, "c": 10.513}, "sites": [["Sc", "4c", 0.25, 0.25, 0.25], ["Am", "4a", 0, 0, 0], ["Am", "4d", 0.25, 0.25, 0.75], ["Ta", "4b", 0, 0, 0.5], ["O", "4e", 0, 0.25, 0.1521], ["O", "4e", 0, 0.25, 0.5648], ["O", "4e", 0, 0.25, 0.8712], ["O", "16j", 0.1976, 0.0351, 0.3753]], "relaxed_in": "r²SCAN", "starting_structure": "a guess, made by putting other elements into another crystal's structure, with its cell estimated from like compounds, by learned potentials and a fit to DFT's volumes"}, "values": {"refractive_index_at_long_wavelengths": 2.15, "electronic_permittivity": 4.6, "refractive_index_at_589_nm": 2.24, "refractive_index_at_589_nm_by_polarisation": {"along a": 2.29, "along b": 2.19, "along c": 2.24}, "birefringence_at_long_wavelengths": 0.075, "birefringence_at_589_nm": 0.104, "abbe_number": null, "onset_of_direct_absorption_at_1_per_μm_eV": 2.75, "onset_above_band_gap_eV": 0.26, "onset_of_direct_absorption_at_10_per_μm_eV": 3.06, "direct_absorption_at_589_nm_per_μm": 0, "efficiency_of_an_ideal_solar_cell_0.5_μm_thick_by_direct_absorption_percent": 7.5}, "ground_state": {"method": "r²SCAN", "program": "dft", "energy_above_hull_meV_per_atom": 0, "magnetic_order": "ferromagnetic"}, "notes_on_the_results": {"notes": ["Every transition is moved up by 2.27 eV, which makes the least direct gap 2.59 eV, as in HSE06. The band gap in HSE06 is 2.49 eV, and without phonons nothing is absorbed between the two.", "The transition across r²SCAN's least direct gap, at Γ, is forbidden or nearly so: its Kane energy 2|p|²/m is under 0.01 eV. No transition at that point up to 3.0 eV higher has a mean Kane energy of 1 eV.", "The polarisations' onsets lie close together: their spread, from where one reaches 1 per μm to where all do, is 0.07 eV.", "Up to 10 eV, the mean ε₂, smoothed by 0.1 eV, has peaks of 2.4 at 3.2 eV, 2.5 at 6.2 eV and 5.9 at 8.5 eV.", "The mean index rises by 0.1229 from 656 to 486 nm, for an Abbe number of 10.1, which doesn't count, since the crystal absorbs at or near those wavelengths.", "Sunlight (AM1.5G) offers 6.3 mA/cm² above the band gap of 2.49 eV, of which a film 500 nm thick on a mirror, with no reflection at its front, absorbs 3.7 by direct transitions. With only the radiative loss of a perfect absorber with that gap, a film's efficiency would be 7.5%. That is as uncertain as the absorption near the edge.", "The shift exceeds the gap that it corrects, so the strength of the absorption near the edge is uncertain. Where that absorption is strong, the index is uncertain too, even at long wavelengths. In a magnet one shift for all transitions is crude, and those within an ion's own shell, which colour many such crystals, are missing. With Am, spin–orbit coupling could lower the edge by anything from almost nothing to about 1.2 eV, and no value from this spectrum is corrected for that. If p, d or f levels of Am form a band edge, spin–orbit coupling mixes them, which can brighten a weak or forbidden transition, though not one that parity forbids. r²SCAN misplaces the f levels of Am, so the transitions from or to them are unreliable."]}, "run_times": {"this_property": ["HSE06 single point with band energies, 2 runs (22 atoms, 3×3×3 k-mesh, bands at 5 k-points, spin-polarised): 4.7 to 5.7 min each on 16 vCPUs (Intel Xeon).", "PBEsol+U single point, 2 runs (22 atoms, 2×2×2 k-mesh, spin-polarised): 22 to 33 s each on 4 vCPUs (Intel Xeon).", "PBEsol+U search for the lowest filling of the orbitals (22 atoms, 2×2×2 k-mesh, spin-polarised, light settings): 29 s on 4 vCPUs (Intel Xeon).", "r²SCAN single point with independent-particle optics, 2 runs (22 atoms, 128 k-points, spin-polarised): 78 s (1 k-point for the optics, 94 empty bands) and 16 min (132 empty bands, k·p interpolation between the k-points) on 16 vCPUs (Intel Xeon).", "Together these used 7.3 vCPU-hours."]}}